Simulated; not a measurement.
{"formula": "MnP2S6", "space_group": "C2", "property": "refractive index and optical absorption", "method": {"name": "r²SCAN+rVV10 by independent particles, moved to HSE06's gap, without excitons, local fields, phonons or spin–orbit coupling", "program": "dft", "known_error": "We have no test on magnets, and in our tests on 54 other crystals with direct gaps over 1.2 eV, it missed the refractive index measured below the gap by 3% on average."}, "notes": ["In a magnet one shift for all transitions is crude, and those within an ion's own shell, which colour many such crystals, are missing. Local fields would lower the index and the absorption most for light polarised perpendicular to its layers. In our tests on four layered semiconductors, that index less the one within the layers was 0.2 to 0.6 too high, so a large birefringence may be half the real one, and a small one many times too small or of the wrong sign.", "The onsets share the error of HSE06's gap. In our tests on 44 magnetic insulators of 3d metals, HSE06 missed the measured gap, mostly an edge of absorption, by 0.7 eV on average, and was usually too wide.", "The remaining notes are on the crystal's structure and ground state.", "Without a U, the gap in r²SCAN+rVV10 of a compound with moments on an open d shell can be several times too narrow.", "r²SCAN+rVV10 can choose the wrong magnetic order, or give one to a crystal that really has none."], "caution": "Some of these results are doubtful; see the notes after them.", "structure": {"cell": {"a": 5.838, "b": 10.119, "c": 6.648, "beta": 106.48}, "sites": [["Mn", "2a", 0, 0, 0], ["P", "4c", 0.0549, 0.6671, 0.1684], ["S", "4c", 0.2249, 0.8428, 0.247], ["S", "4c", 0.231, 0.0057, 0.7564], ["S", "4c", 0.2418, 0.1523, 0.2439]], "relaxed_in": "r²SCAN+rVV10", "starting_structure": "a calculated one from the Alexandria database"}, "values": {"refractive_index_at_long_wavelengths": 3.14, "electronic_permittivity": 9.88, "refractive_index_at_589_nm": 3.06, "refractive_index_at_589_nm_by_polarisation": {"nearly perpendicular to the ab plane": 2.75, "at 8° from a": 3.2, "along b": 3.24}, "birefringence_at_long_wavelengths": 0.542, "birefringence_at_589_nm": 0.49, "abbe_number": null, "onset_of_direct_absorption_at_1_per_μm_eV": 1.31, "onset_above_band_gap_eV": 0.17, "onset_of_direct_absorption_at_10_per_μm_eV": 1.46, "direct_absorption_at_589_nm_per_μm": 25, "efficiency_of_an_ideal_solar_cell_0.5_μm_thick_by_direct_absorption_percent": 27.7}, "ground_state": {"method": "r²SCAN+rVV10", "program": "dft", "energy_above_hull_meV_per_atom": 40, "magnetic_order": "antiferromagnetic", "kind_of_order_is_decided_in_this_method": false}, "notes_on_the_results": {"notes": ["Every transition is moved up by 0.37 eV, which makes the least direct gap 1.30 eV, as in HSE06. The band gap in HSE06 is 1.14 eV, and without phonons nothing is absorbed between the two.", "The transition across r²SCAN+rVV10's least direct gap is weak: its Kane energy 2|p|²/m is 0.05 eV, as a mean over polarisations. No transition at that point up to 3.0 eV higher has a mean Kane energy of 1 eV.", "The polarisations' onsets lie close together: their spread, from where one reaches 1 per μm to where all do, is 0.04 eV.", "Up to 8 eV, the mean ε₂, smoothed, has peaks of 9.2 at 1.8 eV, 7.6 at 2.6 eV and 8.8 at 5.5 eV.", "Light of 589 nm lies above the direct gap, so the index there is the real part of a complex one, which we haven't tested and which can change fast with the wavelength. The mean index rises by 0.2357 from 656 to 486 nm, for an Abbe number of 8.6, which doesn't count, since the crystal absorbs at or near those wavelengths.", "Sunlight (AM1.5G) offers 42.8 mA/cm² above the band gap of 1.14 eV, of which a film 500 nm thick on a mirror, with no reflection at its front, absorbs 35.5 by direct transitions. With only the radiative loss of a perfect absorber with that gap, a film's efficiency would be 27.7%.", "The remaining notes are on the crystal's structure and ground state.", "The magnetic order is undecided, since the lowest states are too close to rank with confidence.", "The gap depends on the order: in r²SCAN+rVV10 and on the same k-points, another state, with a net moment of 3.0 μB per formula unit, has a gap that is 0.14 eV narrower."]}, "run_times": {"this_property": ["HSE06 single point with band energies (18 atoms, 24 k-points, bands at 7 k-points, spin-polarised): 82 s on 16 vCPUs (AMD EPYC).", "PBEsol+U single point, 6 runs (18 atoms, 9 k-points, spin-polarised): 9 to 12 s each on 4 vCPUs (AMD EPYC), summing to 64 s.", "PBEsol+U search for the lowest filling of the orbitals (18 atoms, 9 k-points, spin-polarised, light settings): 17 s on 4 vCPUs (AMD EPYC).", "HSE06 single point with band energies (18 atoms, 24 k-points, bands at 7 k-points, spin-polarised): 8.3 min on 16 vCPUs (AMD EPYC).", "r²SCAN+rVV10 single point with independent-particle optics, 2 runs (18 atoms, 120 k-points, spin-polarised): 43 s (1 k-point for the optics, 36 empty bands) and 10 min (82 empty bands) on 16 vCPUs (AMD EPYC).", "Together these used 5.6 vCPU-hours."]}}